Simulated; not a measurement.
{"formula": "LiRuCl6", "space_group": "C2/m", "property": "electric field gradients and quadrupole couplings", "method": {"name": "r²SCAN+rVV10", "program": "dft", "known_error": "In our tests on 74 crystals, none a known magnet or with a U, 83 quadrupole couplings lay typically 10% from the measured ones, but small ones can be far off, and in four salts with nearly degenerate d orbitals Fe's Mössbauer splittings were mostly 1.6 to 3 times too large."}, "notes": ["The gradients are for atoms at rest. Vzz is the tensor's principal value of largest size. A coupling is the size of eQVzz/h, for the isotope's tabulated quadrupole moment Q (Stone, IAEA, INDC(NDS)-0833, 2021). A site's number counts its element's sites in the structure's order.", "The gradients are those of the magnetic state, whose order, uneven filling of the orbitals or slight distortion can give a site a gradient or an asymmetry that the structure's symmetry forbids. Where it makes a site's atoms differ, the largest is given. An NQR line leaves out the hyperfine field of that order, which would split it.", "The remaining notes are on the crystal's structure and ground state.", "Without a U, the gap in r²SCAN+rVV10 of a compound with moments on an open d shell can be several times too narrow.", "r²SCAN+rVV10 can choose the wrong magnetic order, or give one to a crystal that really has none."], "caution": "The crystal's structure or ground state is in some doubt; see the notes after the results.", "values": {"sites": {"Li": {"Vzz_1e21_V_per_m2": 0.14, "asymmetry": 0.12, "isotope": "7Li", "quadrupole_coupling_size_MHz": 0.135, "highest_NQR_line_MHz": 0.068}, "Ru": {"Vzz_1e21_V_per_m2": -2.68, "asymmetry": 0.41, "isotope": "101Ru", "quadrupole_coupling_size_MHz": 29.8, "highest_NQR_line_MHz": 8.69}, "Cl1": {"Vzz_1e21_V_per_m2": 18.5, "asymmetry": 0.08, "Vzz_axis": "towards a neighbouring Ru", "isotope": "35Cl", "quadrupole_coupling_size_MHz": 36.6, "highest_NQR_line_MHz": 18.3}, "Cl2": {"Vzz_1e21_V_per_m2": 18.7, "asymmetry": 0.29, "Vzz_axis": "towards a neighbouring Ru", "isotope": "35Cl", "quadrupole_coupling_size_MHz": 37.0, "highest_NQR_line_MHz": 18.8}}}, "structure": {"cell": {"a": 6.11, "b": 10.431, "c": 6.034, "beta": 110.7}, "sites": [["Li", "2a", 0, 0, 0], ["Ru", "2d", 0, 0.5, 0.5], ["Cl", "4i", 0.2683, 0, 0.7252], ["Cl", "8j", 0.2333, 0.3432, 0.7415]], "relaxed_in": "r²SCAN+rVV10", "starting_structure": "a calculated one from the Alexandria database"}, "ground_state": {"method": "r²SCAN+rVV10", "program": "dft", "energy_above_hull_meV_per_atom": 25, "magnetic_order": "antiferromagnetic"}, "notes_on_the_results": {"notes": ["By Löwdin's projections, Cl1's p orbital along the axis of Vzz holds 1.59 electrons, and the two across it 1.86 each on average; Cl2's p orbital along the axis of Vzz holds 1.58 electrons, and the two across it 1.89 each on average. These counts move charge from anions to cations, so they compare only between sites with like neighbours, and to about 0.03 electron. In our tests such counts followed large changes of a gradient, but not always those of about 10%.", "The remaining notes are on the crystal's structure and ground state.", "In its magnetic order, a distortion strains the crystal by up to 0.2% and shifts atoms by up to 0.01 Å, which is averaged out in the structure that is given.", "The ground state leaves out spin–orbit coupling, which is strong on Ru, and can change or remove the moments, and with them the order and any gap."]}, "run_times": {"this_property": ["r²SCAN+rVV10 single point with electric field gradients (16 atoms, 108 k-points, spin-polarised): 25 s on 16 vCPUs (Intel Xeon).", "r²SCAN+rVV10 single point (16 atoms, 108 k-points, spin-polarised): 32 s on 16 vCPUs (Intel Xeon).", "Together these used 15 vCPU-minutes."]}}